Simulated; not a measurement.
{"formula": "CdUF6", "space_group": "Fm-3m", "property": "refractive index and optical absorption", "method": {"name": "r²SCAN+U by independent particles, moved to HSE06's gap, without excitons, local fields, phonons or spin–orbit coupling", "program": "dft", "known_error": "We have no test on magnets, and in our tests on 54 other crystals with direct gaps over 1.2 eV, it missed the refractive index measured below the gap by 3% on average."}, "notes": ["In a magnet one shift for all transitions is crude, and those within an ion's own shell, which colour many such crystals, are missing. Its magnetic order, with its orbitals, has less symmetry than the given structure, and so adds to any difference between polarisations. Domains, or warmth, would average that part out. With uranium, spin–orbit coupling could lower the edge by anything from almost nothing to about 1.2 eV, and no value from this spectrum is corrected for that. If p, d or f levels of uranium form a band edge, spin–orbit coupling mixes them, which can brighten a weak or forbidden transition, though not one that parity forbids, and can shrink the spread between polarisations. r²SCAN+U misplaces the f levels of uranium, so the transitions from or to them are unreliable.", "Spin–orbit coupling, which is left out, splits a partly filled f shell, and may change the gap and this spectrum markedly.", "The onsets share the error of HSE06's gap. We have no test on such magnets, and in our tests on four magnetic dioxides of actinides HSE06 missed the measured gap by 0.3 eV on average.", "The remaining notes are on the crystal's structure and ground state.", "The ground state's moments on uranium are the spins alone, without the orbital moments that spin–orbit coupling brings. The real moments on uranium, and their order, may be quite different, or they may vanish.", "An order of f orbitals can distort a crystal far more here than it really does.", "In our tests on UO₂, CeO₂ and CeF₃, the gap in r²SCAN+U was about 1 to 3 eV too narrow (against the measured gaps in Chen and Kaltsoyannis, J. Phys. Chem. C 126, 11426, 2022; Lukens et al., Chemical Science, 2023; and Itoh et al., Journal of Luminescence, 2009).", "With spin–orbit coupling a gap in r²SCAN+U is usually too narrow, so it needn't be nearer the real one than the gap without.", "r²SCAN+U can choose the wrong magnetic order, or give one to a crystal that really has none."], "caution": "The crystal's structure or ground state is in some doubt; see the notes after the results.", "structure": {"cell": {"a": 8.816}, "sites": [["Cd", "4a", 0, 0, 0], ["U", "4b", 0.5, 0.5, 0.5], ["F", "24e", 0.252, 0, 0]], "relaxed_in": "r²SCAN+U (U = 1 eV on uranium)", "starting_structure": "a calculated one, made by putting other elements into a structure from the Materials Project or the Crystallography Open Database and relaxing it with the learned potential PET-OMat"}, "values": {"refractive_index_at_long_wavelengths": 1.43, "electronic_permittivity": 2.03, "refractive_index_at_589_nm": 1.44, "abbe_number": 61, "onset_of_direct_absorption_at_1_per_μm_eV": 6.07, "onset_above_band_gap_eV": 2.55, "onset_of_direct_absorption_at_10_per_μm_eV": 7.14, "direct_absorption_at_589_nm_per_μm": 0, "efficiency_of_an_ideal_solar_cell_0.5_μm_thick_by_direct_absorption_percent": 0.1}, "ground_state": {"method": "r²SCAN+U", "program": "dft", "energy_above_hull_meV_per_atom": 89, "magnetic_order": "ferromagnetic", "kind_of_order_is_decided_in_this_method": false}, "notes_on_the_results": {"notes": ["Every transition is moved up by 1.49 eV, which makes the least direct gap 3.54 eV, as in HSE06. That is also its band gap, to within 0.02 eV.", "The transition across r²SCAN+U's least direct gap, at L, is forbidden or nearly so: its Kane energy 2|p|²/m is under 0.01 eV. No transition at that point up to 3.0 eV higher has a mean Kane energy of 1 eV.", "Direct absorption that is under 1 per μm, but can still matter in a thick piece, begins at the least direct gap of 3.54 eV.", "Some polarisation reaches 1 per μm at 4.85 eV, and each has done so by 5.78 eV. But they don't all reach it at once until 7.14 eV.", "Up to 11 eV, the mean ε₂, smoothed by 0.1 eV, has peaks of 1.0 at 7.3 eV, 0.98 at 8.7 eV and 1.7 at 9.9 eV.", "The remaining notes are on the crystal's structure and ground state.", "The crystal lies 89 meV per atom above another structure of this formula, one from our own calculations in space group P2_1/m.", "The magnetic order is undecided, since the lowest states are too close to rank with confidence.", "The gap depends on the order: in r²SCAN+U and on the same k-points, another state, with opposed spins and no net moment, has a gap that is 0.07 eV wider.", "An order of the f orbitals strains the crystal by up to 1.8% and shifts atoms by up to 0.02 Å, which is averaged out in the structure that is given."]}, "run_times": {"this_property": ["HSE06 single point with band energies, 2 runs (8 atoms, 50 k-points, bands at 2 k-points, spin-polarised): 51 s to 2.7 min each on 16 vCPUs (Intel Xeon).", "PBEsol+U single point, 2 runs (8 atoms, 16 k-points, spin-polarised): 6 s each on 4 vCPUs (Intel Xeon).", "PBEsol+U search for the lowest filling of the orbitals (8 atoms, 16 k-points, spin-polarised, light settings): 20 s on 4 vCPUs (Intel Xeon).", "r²SCAN+U single point with independent-particle optics, 2 runs (8 atoms, 6×6×6 k-mesh, spin-polarised): 53 s (1 k-point for the optics, 26 empty bands) and 25 min (45 empty bands, k·p interpolation between the k-points) on 4 vCPUs (Intel Xeon).", "Together these used 2.7 vCPU-hours."]}}